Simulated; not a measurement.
{"formula": "V3Mn4Co", "space_group": "P4/mmm", "property": "optical response and colour of a metal", "method": {"name": "r²SCAN", "program": "dft", "known_error": "In our tests on 21 metals, its reflectance near 633 nm missed the measured one by 4 percentage points in the median, but by 19 to 28 in copper, TiN and AuAl₂, and in an earlier test by 38 in VN."}, "notes": ["The spectrum is that of independent particles, without local fields or spin–orbit coupling. The free electrons' damping isn't calculated, but taken as 0.1 eV. The transitions between bands are smeared by 0.1 eV, and their lifetimes, which would smooth peaks and dips, are left out.", "A reflectance is a flat surface's at normal incidence, and the colour is that of its mirror reflection in daylight. They and ε are means over polarisations. The film is free-standing and has that mean ε, and the sunlight is AM1.5G. The sphere is far smaller than the wavelength, and a value for a range is a mean over photon energy. The dip is the lowest clear local minimum from 390 to 750 nm, and its place is only rough.", "These are the figures of the magnetic order that is given, and can change much with that order. The plasma energy and colour can be far off if the moments are false.", "The lowest plasmon is taken as the first energy at which ε₁ rises through zero with an ε₂ under 2, or under 5 if that zero is sharp. The strongest peak of energy loss can lie far higher. Over 8 eV ε₁ often grazes zero, so the plasmon can be many eV wide, and another zero could have counted. Its energy hasn't been tested against measurement.", "The remaining notes are on the crystal's structure and ground state.", "r²SCAN puts the magnetic metals Cr, Fe and Co too low in energy beside many of their compounds, so one that has been made can seem unstable, most of all where that element is among its competing phases.", "r²SCAN can give a metal moments that are too large, or that the real one lacks, and can choose the wrong order.", "r²SCAN's large moments on V made several metals' volumes over 5% too large in our tests."], "structure": {"cell": {"a": 2.951, "c": 11.69}, "sites": [["V", "1a", 0, 0, 0], ["V", "2g", 0, 0, 0.2531], ["Mn", "2h", 0.5, 0.5, 0.1272], ["Mn", "2h", 0.5, 0.5, 0.3821], ["Co", "1b", 0, 0, 0.5]], "relaxed_in": "r²SCAN", "starting_structure": "a calculated one from the Alexandria database"}, "values": {"unscreened_plasma_energy_of_free_electrons_eV": 3.4, "least_unscreened_plasma_energy_over_polarisations_eV": 3.16, "polarisation_of_plasmon_and_onset": "none, as they are those of the mean ε", "lowest_plasmon_eV": 9.63, "interband_onset_eV": null, "reflectance_percent": {"450 nm": 52, "550 nm": 49, "633 nm": 48, "650 nm": 48}, "permittivity_at_633_nm": {"ε1": 8.9, "ε2": 19}, "dip_in_reflectance": {"wavelength_nm": 620, "reflectance_percent": 48}, "interband_ε2": {"0.5 eV": 70, "0.75 eV": 49, "1 eV": 26, "1.25 eV": 21, "1.5 eV": 23, "2 eV": 19, "3 eV": 26, "5 eV": 8.9}, "colour_CIELAB": {"L*": 76, "a*": 0, "b*": -3, "C*": 3}, "sunlight_absorbed_by_an_opaque_piece_percent": 45, "daylight_through_a_10_nm_film_percent": 21, "width_of_hyperbolic_range_eV": 0.0, "absorption_of_a_small_sphere_in_water_um2_per_um3": {"400 to 700 nm": 9.0, "700 to 1350 nm": 5.4}, "mean_interband_ε2_from_800_to_2500_nm": 36}, "ground_state": {"method": "r²SCAN", "program": "dft", "energy_above_hull_meV_per_atom": 22, "magnetic_order": "ferrimagnetic"}, "notes_on_the_results": {"notes": ["The free electrons' plasma energy is 3.40 eV (3.5 across c and 3.2 along c). The mean ε₁ first rises through zero at 1.14 eV, but with an ε₂ of 23 that is too damped to count as a plasmon. The lowest zero that is sharp, or has little loss, is the plasmon at 9.63 eV.", "Up to 8 eV, the mean ε₂ of the transitions between bands has local peaks of 27 at 3.2 eV and 4.7 at 7.6 eV. It is already over 1 at 0.3 eV, the lowest energy that is looked at, so no onset is given. A clear window, in which it stays under 1 just above the plasmon, is looked for only where the plasmon lies under 5 eV.", "The absorption of a small sphere of it in water has no strong, clear peak between 0.5 and 5 eV, but rises to 51 μm² per μm³ by 5 eV. The sphere's plasmon needs ε₁ near −3.5 and a small ε₂.", "From 0.34 eV to 0.52 eV, ε₁ is negative for one polarisation and positive for another. But to count as hyperbolic it has to be larger in size than ε₂ in both, and no such range is 0.05 eV wide. Within that stretch it comes nearest at 0.42 eV, where ε is −51 + 73i across c and 22 + 106i along c."]}, "run_times": {"this_property": ["r²SCAN single point with independent-particle optics (8 atoms, 864 k-points, 432-point k-mesh for the optics, 135 bands, k·p interpolation between the k-points, spin-polarised): 2.7 min on 4 vCPUs (AMD EPYC)."]}}